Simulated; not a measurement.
{"title": "AsH₂C(CH₃)₃(g) + CH₃* → AsHC(CH₃)₃* + CH₄(g), at a surface Ga atom on GaP(110)", "sort": "exchange with a surface group", "process": "epitaxy on GaP from the vapour, or its doping, pretreatment or contamination", "equation": "AsH₂C(CH₃)₃(g) + CH₃* → AsHC(CH₃)₃* + CH₄(g)", "surface": "GaP(110): unreconstructed, and the face of cleavage rather than the usual one of growth. It is clean but for the reacting site. The site is two bonded surface atoms (Ga and P), of which the first bears CH₃ and the second H. The step takes place at the first of those two atoms. In the equation, * marks a group on the surface.", "molecules": ["tert-butylarsine"], "series": [{"series": "exchange with a surface group, as the reaction changes (crystal: GaP; face: (110); cover of the other sites: none; other atom's group: H; at a surface Ga atom)", "what_changes": "the reaction", "here": "AsH₂C(CH₃)₃(g) + CH₃* → AsHC(CH₃)₃* + CH₄(g)"}, {"series": "exchange with a surface group, as the crystal changes (reaction: AsH₂C(CH₃)₃(g) + CH₃* → AsHC(CH₃)₃* + CH₄(g); face: (110); cover of the other sites: none; other atom's group: H)", "what_changes": "the crystal", "here": "GaP, at a surface Ga atom"}, {"series": "exchange with a surface group, as the face changes (reaction: AsH₂C(CH₃)₃(g) + CH₃* → AsHC(CH₃)₃* + CH₄(g); crystal: GaP; cover of the other sites: none; other atom's group: H; at a surface Ga atom)", "what_changes": "the face", "here": "(110)"}], "method": {"slab": "The slab has 5 atomic layers, and was built at the bulk's r²SCAN+rVV10 lattice constants. Its lowest layer is held, as is the underside's ending of H. The top's reconstruction and cover were chosen, and weren't tested against others. For this record DFT relaxed all but the 24 held atoms of the slab's 77 (Ga₃₀P₃₀CH₁₆), in a periodic cell of 11.53 by 10.87 Å at 90° (1.25 nm²) that is 27.5 Å high. Any DFT that went into making the slab beforehand, as for its lattice constants, was done in our DFT code, another plane-wave PAW code.", "dft": "Plane-wave PAW DFT in VASP 6.6.1, with a cutoff of 500 eV, a 2×2 mesh of k-points shifted from Γ by 0.5 and 0.5 of a step, Gaussian smearing of 0.02 eV and a dipole correction. Each gas is one molecule in a box, at the same cutoff. The PAW datasets are VASP's As_d, C_GW_new, Ga_d, H_GW and P_h, whose projectors are applied in real space on slabs. Structures were converged on r²SCAN+rVV10's own forces, to 0.03 eV/Å unless a doubt says otherwise, by our optimiser, in which a learned potential only chooses the next point. Each energy is then a single point from a fresh start, with its total moment held at a whole number. Where a closed shell on a slab had orbitals that polarise easily, or a narrow gap, a start with opposed moments was tried too, and a triplet if that won, if the gap was narrow or, in r²SCAN+rVV10, if one atom had filled and empty levels close together. A molecule with a small gap was tried at other total moments. Other methods began from r²SCAN+rVV10's moments, and on a slab kept an open shell's total. The lowest state is given, and that search can miss a lower one. The values in HSE06-D3(BJ), rev-vdW-DF2 and RPBE are such single points on r²SCAN+rVV10's structures, and not those methods' own minima or saddles. RPBE has no dispersion term, so can put a state that dispersion binds, as it does a large adsorbed molecule, far too high. Short launches in RPBE start each run, seed its spins, and print the charges of r²SCAN+rVV10's orbitals, which they then hold still. Their energies and forces, of which VASP can warn, aren't used.", "search": "Paths were searched with the potential PET-MAD (PET-MAD-S 1.6, learned from r²SCAN without spin), with D3(BJ) added. From 3 choices of reacting atoms it relaxed 111 poses with the bonds half made, tried to climb from 16 of them to saddles, and drove the bonds from 10 other starts, and found 20 paths, repeats included. A first search, which drew the gas to the group's own site, gave a higher path. This one drew it to the bare atoms beside that site. 3 of the lowest paths were then tried in DFT. The record gives one that runs downhill from the gas if there is one, and otherwise the lowest, preferring those without side reactions. Each saddle has a negative curvature in DFT, and was followed down on both sides. A lower path, or another reaction altogether, may exist. Any barrier between the gas and the path's start wasn't searched for in DFT.", "zero_point_terms": "They are harmonic, from the vibrations of 16 atoms at and around the reacting bonds, with all the others held. Each is for r²SCAN+rVV10's own states, and needn't suit a method whose value is between others. None is given for a value whose free molecule isn't wholly among those atoms. DFT's are from central differences of 0.03 Å, which soften the turning of an X–H, so that a free H₂'s or HF's reads up to about 200i cm⁻¹. "}, "known_errors": ["This sort of step hasn't been checked against measurements. Where 17 of our saddles' energies from the gas were set against experiments, mostly for small molecules on silicon and metals, r²SCAN+rVV10 was off by 0.38 eV on average (70% of their mean size), and too low in 16. On the same structures the error was 0.30 eV (55%) in rev-vdW-DF2, 0.28 eV (51%) in RPBE. These checks, and any counts of repeated searches, are from calculations in our DFT code, another code. On our DFT code's structures for 81 cases, VASP's barriers and energies differed from that code's by a mean 0.016 eV in r²SCAN+rVV10 (1.4% of their mean size), by 0.009 eV or less in HSE06-D3(BJ) and RPBE (under 1%), and by 0.031 eV in rev-vdW-DF2 (3%). In the 38 quickest of 64 cases that were repeated whole, r²SCAN+rVV10's values differed by a median 0.013 eV (1%). But three of those searches ended with another path or site, and had values up to fourfold, or 1.5 eV, apart.", "In 94 random steps of this kind, a second search with two to four times the tries found a path more than 0.1 eV lower, or one with no barrier, in 6, where barriers averaged 1.0 eV. Six slower ones hadn't ended, and neither search can find a mechanism that wasn't among its routes.", "In our DFT code, a finer k-mesh moved barriers and reaction energies by under 0.01 eV on average (under 1%), and by 0.17 eV at most.", "Energies are electronic ones, extrapolated to no smearing, with no zero-point, thermal or entropy terms and no spin–orbit coupling. They hold for this slab and coverage, and the slab's size wasn't varied for this case."], "reacting_bonds": {"site_and_mechanism": "the molecule's H atom bonds to the surface group's C atom, and the rest of the molecule stays on the surface", "bonds_to_form": ["H92–C74"], "bonds_to_break": ["As78–H92", "Ga5–C74"], "pairs_that_the_search_drew_together": ["As78–Ga4"]}, "outcome": "One saddle was found on the path.", "values": [{"quantity": "barrier", "definition": "The energy of the saddle less that of the path's start.", "eV": {"r²SCAN+rVV10": 1.17, "HSE06-D3(BJ)": 1.26, "rev-vdW-DF2": 1.14, "RPBE": 1.17}, "agreement": "The slab's 3 methods with dispersion span 0.12 eV, or 10% of r²SCAN+rVV10's value.", "zero_point_term_to_add_eV": {"r²SCAN+rVV10": -0.07}}, {"quantity": "saddle's energy from the gas", "definition": "The energy of the saddle less that of the reactants apart. It's negative where the saddle lies below the gas's level.", "eV": {"r²SCAN+rVV10": -0.01, "HSE06-D3(BJ)": -0.15, "rev-vdW-DF2": 0.13, "RPBE": 1.07}, "agreement": "The slab's 3 methods with dispersion disagree on the sign, and span 0.28 eV."}, {"quantity": "reverse barrier", "definition": "The energy of the saddle less that of the path's end.", "eV": {"r²SCAN+rVV10": 1.13, "HSE06-D3(BJ)": 1.14, "rev-vdW-DF2": 1.2, "RPBE": 1.36}, "agreement": "The slab's 3 methods with dispersion span 0.07 eV, or 6% of r²SCAN+rVV10's value.", "zero_point_term_to_add_eV": {"r²SCAN+rVV10": -0.11}}, {"quantity": "adsorption energy", "definition": "The energy of the path's start less that of the reactants apart. It's negative where the gas binds, before it reacts. Only places near the reacting sites were searched.", "eV": {"r²SCAN+rVV10": -1.18, "HSE06-D3(BJ)": -1.41, "rev-vdW-DF2": -1.02, "RPBE": -0.1}, "agreement": "The slab's 3 methods with dispersion agree on the sign, and span 0.39 eV, or 33% of r²SCAN+rVV10's value. RPBE, without dispersion, has the same sign as r²SCAN+rVV10."}, {"quantity": "reaction energy", "definition": "The energy of the products apart less that of the reactants apart. It's negative where the step releases energy. The surface after was relaxed from this path's end, and may not be in its lowest form.", "eV": {"r²SCAN+rVV10": -0.9, "HSE06-D3(BJ)": -1.04, "rev-vdW-DF2": -0.87, "RPBE": -0.49}, "agreement": "The slab's 3 methods with dispersion agree on the sign, and span 0.17 eV, or 19% of r²SCAN+rVV10's value. RPBE, without dispersion, has the same sign as r²SCAN+rVV10."}, {"quantity": "reaction energy to the lowest product found", "definition": "The same equation's energy, to the lowest product of a separate search over sites and conformers, which a learned potential proposed and DFT relaxed. This case's series take this value. Its route or site, before it relaxed: from another case's search. In it Ga5 is bonded to P3, P17, P2 and As78; As78 is bonded to H93, C79 and Ga5.", "eV": {"r²SCAN+rVV10": -0.98, "HSE06-D3(BJ)": -1.11, "rev-vdW-DF2": -0.96, "RPBE": -0.61}, "agreement": "The slab's 3 methods with dispersion agree on the sign, and span 0.15 eV, or 15% of r²SCAN+rVV10's value. RPBE, without dispersion, has the same sign as r²SCAN+rVV10."}, {"quantity": "reaction energy before anything leaves", "definition": "The energy of the path's end less that of the reactants apart.", "eV": {"r²SCAN+rVV10": -1.14, "HSE06-D3(BJ)": -1.3, "rev-vdW-DF2": -1.07, "RPBE": -0.29}, "agreement": "The slab's 3 methods with dispersion agree on the sign, and span 0.23 eV, or 20% of r²SCAN+rVV10's value. RPBE, without dispersion, has the same sign as r²SCAN+rVV10."}, {"quantity": "desorption energy of what leaves", "definition": "The energy of the products apart less that of the path's end. It includes the surface's relaxation afterwards, and no barrier to it was searched for.", "eV": {"r²SCAN+rVV10": 0.23, "HSE06-D3(BJ)": 0.26, "rev-vdW-DF2": 0.19, "RPBE": -0.21}, "agreement": "The slab's 3 methods with dispersion agree on the sign, and span 0.07 eV, or 30% of r²SCAN+rVV10's value. RPBE, without dispersion, has the opposite sign to r²SCAN+rVV10.", "zero_point_term_to_add_eV": {"r²SCAN+rVV10": -0.02}}], "rate_constants": {"about": "log₁₀ of rates in s⁻¹ over one saddle at one site, by harmonic transition-state theory. Each takes its method's energies, and r²SCAN+rVV10's quantum vibrations of the atoms that the zero-point terms cover, with those under 50 cm⁻¹ raised to that. The spread is that of the methods with dispersion. It isn't the whole error, since tunnelling, other paths, anharmonic motion and the other atoms' entropy are left out. None is given where a barrier is too low for the theory, or from a molecule that the method binds by under 3kT. They haven't been checked against measurements, and aren't rates of growth or etching.", "tables": [{"of": "From the path's start over the saddle. The molecule can desorb instead, so this doesn't rank gases by how readily they react.", "rates": [{"celsius": 400, "log10_per_second": {"r²SCAN+rVV10": 4.0, "HSE06-D3(BJ)": 3.4, "rev-vdW-DF2": 4.2, "RPBE": null}, "spread_in_decades": 0.8}, {"celsius": 550, "log10_per_second": {"r²SCAN+rVV10": 5.5, "HSE06-D3(BJ)": 5.0, "rev-vdW-DF2": 5.7, "RPBE": null}, "spread_in_decades": 0.7}, {"celsius": 700, "log10_per_second": {"r²SCAN+rVV10": 6.6, "HSE06-D3(BJ)": 6.2, "rev-vdW-DF2": 6.7, "RPBE": null}, "spread_in_decades": 0.5}]}, {"of": "Backwards from the path's end over the saddle. The molecule can desorb instead, so this doesn't rank gases by how readily they react.", "rates": [{"celsius": 400, "log10_per_second": {"r²SCAN+rVV10": 2.9, "HSE06-D3(BJ)": 2.8, "rev-vdW-DF2": null, "RPBE": null}}, {"celsius": 550, "log10_per_second": {"r²SCAN+rVV10": null, "HSE06-D3(BJ)": 4.1, "rev-vdW-DF2": null, "RPBE": null}}]}]}, "notes": ["HSE06-D3(BJ)'s exact exchange is on VASP's coarser grid (PRECFOCK = Fast). "], "states": {"about": "All of these are r²SCAN+rVV10's, unless a key names another method. An atom's number is its place in the cell, and a bonded neighbour is any atom within about 1.3 times the sum of the covalent radii, which at a saddle can be a mere contact. Energies count from the surface before the step, with any arriving gas far away. An imaginary wavenumber is from DFT's curvature along a direction that the optimiser's model gave, so its size is roughly a lower limit. Stiff vibrations are the harmonic ones above 1300 cm⁻¹, of the atoms around the reacting bonds alone. A slab's gap and edges are those of the whole thin slab at its k-points, surface states and underside included, so they aren't the material's own. Those points omit Γ, so they can overstate even the slab's gap, and serve only to compare states. Where a molecule has no bound empty level, its LUMO is a state of its box. The dipole is the whole cell's, and is positive where its positive end is on top. Bader's charges are from VASP's smooth valence density, in basins that critic2 found, and in tests lay up to 0.23 e from those of our DFT code (about 6% of Si's, and 10% of H's). ", "in_order": [{"state": "the surface before the step", "is": "a minimum", "lengths_Å": {"Ga5–C74": 1.97}, "stiff_vibrations_per_cm": [1434, 1438, 2388, 3017, 3111, 3121], "bonded_neighbours_Å": {"Ga4": "P1 2.27, P16 2.30, P2 2.33", "Ga5": "C74 1.97, P3 2.36, P17 2.39, P2 2.46", "C74": "H75 1.09, H77 1.09, H76 1.09, Ga5 1.97"}, "bader_charges_e": {"Ga4": 0.8, "Ga5": 0.99, "C74": -0.43}, "gap_eV": {"r²SCAN+rVV10": 1.9, "HSE06-D3(BJ)": 2.38}, "band_edges_from_the_vacuum_eV": {"r²SCAN+rVV10": {"highest_filled": -5.62, "lowest_empty": -3.71}, "HSE06-D3(BJ)": {"highest_filled": -5.88, "lowest_empty": -3.5}}, "dipole_e_Å": -0.14}, {"state": "the arriving gas", "is": "a molecule of AsC₄H₁₁", "lengths_Å": {"As78–H92": 1.52}, "stiff_vibrations_per_cm": [2152, 2167], "bonded_neighbours_Å": {"As78": "H92 1.52, H93 1.52, C79 2.01", "H92": "As78 1.52"}, "bader_charges_e": {"As78": 0.71, "H92": -0.26}, "homo_lumo_gap_eV": {"r²SCAN+rVV10": 5.73, "HSE06-D3(BJ)": 5.98}}, {"state": "the path's start", "is": "a minimum", "energy_eV": -1.18, "lengths_Å": {"H92–C74": 3.87, "As78–H92": 1.5, "Ga5–C74": 1.98, "As78–Ga4": 2.57}, "stiff_vibrations_per_cm": [1431, 1440, 2204, 2226, 2376, 3004, 3099, 3107], "bonded_neighbours_Å": {"Ga4": "P1 2.31, P16 2.34, P2 2.37, As78 2.57", "Ga5": "C74 1.98, P3 2.36, P17 2.39, P2 2.44", "C74": "H75 1.09, H77 1.09, H76 1.09, Ga5 1.98", "As78": "H92 1.50, H93 1.51, C79 2.01, Ga4 2.57", "H92": "As78 1.50"}, "bader_charges_e": {"Ga4": 0.83, "Ga5": 0.99, "C74": -0.31, "As78": 0.66, "H92": -0.18, "sum over the atoms from the gas": 0.2}, "gap_eV": {"r²SCAN+rVV10": 1.95, "HSE06-D3(BJ)": 2.43}, "dipole_e_Å": 0.53}, {"state": "the saddle", "is": "a saddle", "energy_eV": -0.01, "lengths_Å": {"H92–C74": 1.42, "As78–H92": 1.84, "Ga5–C74": 2.16, "As78–Ga4": 2.46}, "angles_deg": {"As78–H92–C74": 163, "Ga5–C74–H92": 78}, "imaginary_wavenumber_per_cm": 1121, "stiff_vibrations_per_cm": [1327, 1420, 1469, 2170, 2386, 2916, 3029, 3119], "bonded_neighbours_Å": {"Ga4": "P1 2.33, P16 2.35, P2 2.42, As78 2.46", "Ga5": "C74 2.16, P3 2.34, P17 2.36, P2 2.39", "C74": "H76 1.09, H75 1.10, H77 1.11, Ga5 2.16", "As78": "H93 1.52, H92 1.84, C79 2.02, Ga4 2.46", "H92": "As78 1.84"}, "bader_charges_e": {"Ga4": 0.81, "Ga5": 0.97, "C74": -0.48, "As78": 0.27, "H92": 0.18}, "gap_eV": {"r²SCAN+rVV10": 1.99, "HSE06-D3(BJ)": 2.47}, "dipole_e_Å": 0.35}, {"state": "the path's end", "is": "a minimum", "energy_eV": -1.14, "lengths_Å": {"H92–C74": 1.1, "As78–H92": 3.46, "Ga5–C74": 3.08, "As78–Ga4": 2.45}, "bonded_neighbours_Å": {"Ga4": "P1 2.35, P16 2.40, P2 2.47, As78 2.45", "Ga5": "P3 2.28, P17 2.30, P2 2.34", "C74": "H77 1.09, H76 1.09, H75 1.09, H92 1.10", "As78": "H93 1.53, C79 2.05, Ga4 2.45", "H92": "C74 1.10"}, "bader_charges_e": {"Ga4": 0.78, "Ga5": 0.84, "C74": 0.06, "As78": 0.25, "H92": -0.06}, "gap_eV": {"r²SCAN+rVV10": 1.83, "HSE06-D3(BJ)": 2.31}, "dipole_e_Å": 0.01}, {"state": "the surface after the step", "is": "a minimum", "lengths_Å": {"As78–Ga4": 2.45}, "stiff_vibrations_per_cm": [2113, 2394], "bonded_neighbours_Å": {"Ga4": "P1 2.36, P16 2.39, P2 2.46, As78 2.45", "Ga5": "P3 2.27, P17 2.30, P2 2.33", "As78": "H93 1.53, C79 2.03, Ga4 2.45"}, "bader_charges_e": {"Ga4": 0.77, "Ga5": 0.81, "As78": 0.25}, "gap_eV": {"r²SCAN+rVV10": 1.85, "HSE06-D3(BJ)": 2.33}, "band_edges_from_the_vacuum_eV": {"r²SCAN+rVV10": {"highest_filled": -5.47, "lowest_empty": -3.63}, "HSE06-D3(BJ)": {"highest_filled": -5.76, "lowest_empty": -3.43}}, "dipole_e_Å": -0.09}, {"state": "the leaving gas", "is": "a molecule of CH₄", "lengths_Å": {"H92–C74": 1.09}, "bonded_neighbours_Å": {"C74": "H75 1.09, H76 1.09, H77 1.09, H92 1.09", "H92": "C74 1.09"}, "bader_charges_e": {"C74": -0.01, "H92": -0.03}, "homo_lumo_gap_eV": {"r²SCAN+rVV10": 9.68, "HSE06-D3(BJ)": 10.15}}]}, "structures": {"about": "Positions in Å of the reacting groups and the atoms that hold them, with the vacuum along +z. The slab is periodic in its plane, so two bonded atoms may be printed a cell apart. The minima and saddles are r²SCAN+rVV10's.", "the path's start": "P1 -0.03 1.07 15.15; P2 3.85 1.39 14.88; P3 7.67 1.10 15.18; Ga4 1.76 2.49 14.82; Ga5 5.91 2.67 15.11; P16 1.92 4.02 13.06; P17 5.77 3.97 13.12; C74 5.81 3.68 16.80; H75 5.03 4.44 16.77; H76 5.62 2.99 17.62; H77 6.76 4.19 16.98; As78 1.75 3.84 17.02; C79 0.23 3.97 18.33; C80 0.39 5.28 19.08; H81 -0.40 5.36 19.84; H82 1.35 5.34 19.60; H83 0.30 6.14 18.41; C84 -1.11 3.93 17.60; H85 -1.92 4.08 18.33; H86 -1.19 4.70 16.84; H87 -1.28 2.94 17.14; C88 0.35 2.77 19.27; H89 -0.50 2.79 19.97; H90 0.31 1.82 18.73; H91 1.27 2.80 19.86; H92 2.27 5.24 16.91; H93 2.81 3.30 17.94", "the saddle": "P1 -0.02 1.12 15.20; P2 3.83 1.32 14.80; P3 7.67 1.11 15.19; Ga4 1.78 2.58 14.95; Ga5 5.86 2.57 14.96; P16 1.92 4.00 13.08; P17 5.77 4.00 13.08; C74 6.01 3.77 16.75; H75 5.69 4.79 16.99; H76 6.17 3.18 17.66; H77 7.00 3.96 16.31; As78 2.81 3.43 17.02; C79 1.89 4.42 18.52; C80 2.13 5.91 18.38; H81 1.65 6.43 19.22; H82 3.20 6.16 18.39; H83 1.70 6.30 17.46; C84 0.40 4.10 18.46; H85 -0.11 4.58 19.31; H86 -0.05 4.48 17.54; H87 0.22 3.02 18.53; C88 2.51 3.90 19.82; H89 2.06 4.44 20.67; H90 2.33 2.83 19.96; H91 3.59 4.08 19.85; H92 4.60 3.55 16.64; H93 2.75 2.07 17.68", "the path's end": "P1 -0.02 1.08 15.16; P2 3.79 1.39 14.87; P3 7.70 1.10 15.19; Ga4 1.70 2.68 15.15; Ga5 5.89 2.36 14.59; P16 1.91 3.97 13.13; P17 5.77 4.05 13.03; C74 6.06 3.83 17.29; H75 5.77 4.56 18.04; H76 5.75 2.84 17.61; H77 7.14 3.86 17.13; As78 2.24 3.72 17.31; C79 0.53 3.97 18.41; C80 0.52 5.45 18.81; H81 -0.35 5.64 19.45; H82 1.42 5.72 19.36; H83 0.44 6.10 17.93; C84 -0.76 3.62 17.68; H85 -1.62 3.85 18.32; H86 -0.87 4.20 16.76; H87 -0.80 2.55 17.44; C88 0.68 3.11 19.66; H89 -0.16 3.31 20.34; H90 0.66 2.04 19.41; H91 1.61 3.32 20.19; H92 5.54 4.13 16.37; H93 2.48 2.29 17.79"}, "run_times": ["relaxations with the learned potential PET-MAD and D3(BJ) (77 atoms): 30 s on 8 vCPUs (AMD EPYC).", "search for the step's paths with the learned potential PET-MAD and D3(BJ), 2 runs (93 atoms): 1,116 to 1,458 s each on 16 vCPUs (AMD EPYC).", "r²SCAN+rVV10 relaxation in VASP, with the learned potential PET-MAD choosing the steps, 14 runs (77 to 93 atoms): 859 to 2,265 s each on 32 vCPUs (AMD EPYC, Intel Xeon).", "r²SCAN+rVV10 single point in VASP, after a rough start in RPBE, 20 runs (77 to 93 atoms): 404 to 2,610 s each on 32 vCPUs (AMD EPYC, Intel Xeon).", "r²SCAN+rVV10 relaxation of a molecule in VASP, with the learned potential PET-MAD choosing the steps, 3 runs (5 to 16 atoms): 79 to 1,611 s each on 8 vCPUs (AMD EPYC).", "r²SCAN+rVV10 single point of a molecule in VASP, after a rough start in RPBE, 3 runs (5 to 16 atoms): 87 to 206 s each on 8 vCPUs (AMD EPYC).", "r²SCAN+rVV10 search for saddles and their ends in VASP, with the learned potential PET-MAD choosing the steps, 2 runs (93 atoms): 13,701 to 16,784 s each on 32 vCPUs (AMD EPYC).", "rev-vdW-DF2 single point of a molecule in VASP, after a rough start in RPBE, 3 runs (5 to 16 atoms): 30 to 117 s each on 8 vCPUs (AMD EPYC, Intel Xeon).", "RPBE single point of a molecule in VASP, after a rough start in RPBE, 3 runs (5 to 16 atoms): 16 to 42 s each on 8 vCPUs (AMD EPYC, Intel Xeon).", "HSE06-D3(BJ) single point of a molecule in VASP, after a rough start in RPBE, 3 runs (5 to 16 atoms): 24 to 48 s each on 8 vCPUs (AMD EPYC, Intel Xeon).", "rev-vdW-DF2 single point in VASP, after a rough start in RPBE, 10 runs (77 to 93 atoms): 239 to 508 s each on 32 vCPUs (AMD EPYC, Intel Xeon).", "RPBE single point in VASP, after a rough start in RPBE, 10 runs (77 to 93 atoms): 197 to 370 s each on 32 vCPUs (AMD EPYC, Intel Xeon).", "HSE06-D3(BJ) single point in VASP, after a rough start in RPBE, 10 runs (77 to 93 atoms): 1,849 to 3,825 s each on 32 vCPUs (AMD EPYC, Intel Xeon).", "r²SCAN+rVV10 force constants by finite differences in VASP, 10 runs (77 to 93 atoms): 8,506 to 20,017 s each on 32 vCPUs (AMD EPYC, Intel Xeon).", "r²SCAN+rVV10 force constants by finite differences in VASP, 3 runs (5 to 16 atoms): 503 to 2,206 s each on 8 vCPUs (AMD EPYC, Intel Xeon).", "search for the lowest product with the learned potential PET-MAD and D3(BJ) (93 atoms): 215 s on 16 vCPUs (AMD EPYC)."]}